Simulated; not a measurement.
{"formula": "Ta6Nb3Ru", "space_group": "P2_1/m", "property": "electric field gradients and quadrupole couplings", "method": {"name": "r²SCAN", "program": "dft", "known_error": "In our tests on 74 crystals, 83 quadrupole couplings of various elements lay typically 10% from the measured ones, and within 25% four times in five, though small ones can be far off."}, "notes": ["The gradients are for atoms at rest. Vzz is the tensor's principal value of largest size. A coupling is the size of eQVzz/h, for the isotope's tabulated quadrupole moment Q (Stone, IAEA, INDC(NDS)-0833, 2021). A site's number counts its element's sites in the structure's order.", "Spin–orbit coupling is left out, which can move the gradients at and beside Ta. In our tests it moved some heavy elements' by next to nothing, and Bi's in Bi₂Se₃ by over half."], "caution": "Some of these results are doubtful; see the notes after them.", "structure": {"cell": {"a": 8.026, "b": 4.63, "c": 9.774, "beta": 105.56}, "sites": [["Ta", "2e", 0.0501, 0.25, 0.3925], ["Ta", "2e", 0.1486, 0.25, 0.6994], ["Ta", "2e", 0.2413, 0.25, 0.0012], ["Ta", "2e", 0.4507, 0.25, 0.6012], ["Ta", "2e", 0.6543, 0.25, 0.195], ["Ta", "2e", 0.8547, 0.25, 0.808], ["Nb", "2e", 0.3512, 0.25, 0.2996], ["Nb", "2e", 0.546, 0.25, 0.8985], ["Nb", "2e", 0.7551, 0.25, 0.5023], ["Ru", "2e", 0.9508, 0.25, 0.0971]], "relaxed_in": "r²SCAN", "starting_structure": "a calculated one from the Alexandria database"}, "values": {"sites": {"Ta1": {"Vzz_1e21_V_per_m2": -4.32, "asymmetry": 0.69, "isotope": "181Ta", "quadrupole_coupling_size_MHz": 331, "highest_NQR_line_MHz": 67.3}, "Ta2": {"Vzz_1e21_V_per_m2": -10.1, "asymmetry": 0.03, "isotope": "181Ta", "quadrupole_coupling_size_MHz": 772, "highest_NQR_line_MHz": 165}, "Ta3": {"Vzz_1e21_V_per_m2": 4.22, "asymmetry": 0.29, "isotope": "181Ta", "quadrupole_coupling_size_MHz": 323, "highest_NQR_line_MHz": 68.6}, "Ta4": {"Vzz_1e21_V_per_m2": 3.3, "asymmetry": 0.9, "isotope": "181Ta", "quadrupole_coupling_size_MHz": 253, "highest_NQR_line_MHz": 49.6}, "Ta5": {"Vzz_1e21_V_per_m2": 1.75, "asymmetry": 0.48, "isotope": "181Ta", "quadrupole_coupling_size_MHz": 134, "highest_NQR_line_MHz": 28.0}, "Ta6": {"Vzz_1e21_V_per_m2": 4.56, "asymmetry": 0.42, "isotope": "181Ta", "quadrupole_coupling_size_MHz": 350, "highest_NQR_line_MHz": 73.6}, "Nb1": {"Vzz_1e21_V_per_m2": 2.88, "asymmetry": 0.47, "Vzz_axis": "at 55° to its shortest bond (to Ta)", "isotope": "93Nb", "quadrupole_coupling_size_MHz": 22.3, "highest_NQR_line_MHz": 3.65}, "Nb2": {"Vzz_1e21_V_per_m2": 3.26, "asymmetry": 0.21, "Vzz_axis": "at 36° to its shortest bond (to Ta)", "isotope": "93Nb", "quadrupole_coupling_size_MHz": 25.2, "highest_NQR_line_MHz": 4.18}, "Nb3": {"Vzz_1e21_V_per_m2": -0.87, "asymmetry": 0.37, "Vzz_axis": "towards a neighbouring Ta", "isotope": "93Nb", "quadrupole_coupling_size_MHz": 6.69, "highest_NQR_line_MHz": 1.1}, "Ru": {"Vzz_1e21_V_per_m2": -3.54, "asymmetry": 0.32, "isotope": "101Ru", "quadrupole_coupling_size_MHz": 39.4, "highest_NQR_line_MHz": 11.6}}}, "ground_state": {"method": "r²SCAN", "program": "dft", "energy_above_hull_meV_per_atom": 27, "magnetic_order": "none"}, "notes_on_the_results": {"notes": ["At Nb3, a coarser mesh of k-points changes the gradient by 21%.", "By Löwdin's projections, Nb1's d orbitals hold 4.46 electrons, and dxy + dx²−y² − (dxz + dyz)/2 − dz² is −0.01, with z along the axis of Vzz; Nb2's d orbitals hold 4.45 electrons, and dxy + dx²−y² − (dxz + dyz)/2 − dz² is −0.02, with z along the axis of Vzz; Nb3's d orbitals hold 4.40 electrons, and dxy + dx²−y² − (dxz + dyz)/2 − dz² is +0.04, with z along the axis of Vzz. These counts move charge from anions to cations, so they compare only between sites with like neighbours, and to about 0.03 electron. A positive imbalance makes Vzz more positive, but uneven p orbitals, which aren't counted, often outweigh it.", "At Ta1, Ta2, Ta3, Ta4, Ta5, Ta6 and Ru, a coarser mesh of k-points may change the gradient by up to a quarter, or by 0.04 × 10²¹ V/m² where it is small.", "Where the asymmetry is near 1, Vzz's sign and axis say little."]}, "run_times": {"this_property": ["r²SCAN single point with electric field gradients, 2 runs (20 atoms): 26 s (270 k-points) and 40 s (540 k-points) on 16 vCPUs (Intel Xeon).", "r²SCAN single point (20 atoms, 270 k-points): 44 s on 16 vCPUs (Intel Xeon).", "Together these used 29 vCPU-minutes."]}}